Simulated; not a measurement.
{"formula": "CrRh2Ir", "space_group": "Amm2", "property": "magnetocrystalline anisotropy and orbital moments", "method": {"name": "r²SCAN with spin–orbit coupling, in the projected form, by second variation, summed by tetrahedra, without the spins' canting", "program": "dft", "known_error": "On 20 ferromagnetic metals in our tests, given their measured structures and orders, it had the measured easy direction for 16 and the anisotropy constant within a factor of two for 10, but another order can reverse its sign. r²SCAN has no unique form for spins that can tilt. On 60 random magnets with small cells, in the DFT code but with smearing, older PAW data and coarser k-meshes, the spin–orbit part in its multicollinear form, which we trust less, differed from the projected form's by a median of 21%, and had the other sign for 6."}, "notes": ["With so heavy an element, second variation can be a third off a self-consistent result.", "The anisotropy is for 0 K, and includes the dipolar energy. We haven't tested the orbital moments against measurements.", "The remaining notes are on the crystal's structure and ground state.", "r²SCAN puts the magnetic metals Cr, Fe and Co too low in energy beside many of their compounds, so one that has been made can seem unstable, most of all where that element is among its competing phases.", "r²SCAN can give a metal moments that are too large, or that the real one lacks, and can choose the wrong order."], "caution": "The crystal's structure or ground state is in some doubt; see the notes after the results.", "structure": {"cell": {"a": 4.301, "b": 5.407, "c": 9.337}, "sites": [["Cr", "2a", 0, 0, 0], ["Cr", "2b", 0.5, 0, 0.3325], ["Rh", "2a", 0, 0, 0.4978], ["Rh", "2b", 0.5, 0, 0.8339], ["Rh", "4d", 0, 0.248, 0.2506], ["Ir", "4e", 0.5, 0.2478, 0.0819]], "relaxed_in": "r²SCAN", "starting_structure": "a calculated one from the Open Quantum Materials Database"}, "values": {"anisotropy_constant_MJ_per_m3": 1.58, "anisotropy_energy_meV_per_magnetic_atom": 0.53, "easy_axis": "[1 0 −0.19]", "hard_axis": "[0.87 0 1]", "direction_is_clear_of_the_k_point_error": true, "orbital_moments_μB": {"spins along [1 0 −0.19]": {"Cr1": 0.031, "Cr2": 0.04, "Rh1": -0.002, "Rh3": -0.012, "Ir": 0.042}, "spins along b": {"Cr1": 0.043, "Cr2": 0.026, "Rh1": -0.003, "Rh3": -0.012, "Ir": 0.028}}}, "ground_state": {"method": "r²SCAN", "program": "dft", "energy_above_hull_meV_per_atom": 27, "magnetic_order": "antiferromagnetic", "kind_of_order_is_decided_in_this_method": false}, "notes_on_the_results": {"notes": ["In the calculated order, spins are opposed in half of the Cr1–Cr2 pairs at 3.78 Å and in half at 3.79 Å. An element's sites are numbered as they come in the structure. The real crystal's pattern can be another.", "Spin–orbit coupling is added to the collinear state by second variation. In r²SCAN the spin moments within atomic spheres are Cr1 ±2.39, Cr2 ±2.42, Rh3 ±0.03 μB.", "The easiest direction is [1 0 −0.19]. Spins along b cost 0.53 meV per magnetic atom more, and along [0.87 0 1], the hardest, 0.89. The barrier between the first two is K = 1.58 MJ/m³, to within about 0.12 from the k-points and how they are summed. The order has less symmetry than the crystal, and these directions are for one of its domains.", "In meV per magnetic atom, the energy along b less that along [1 0 −0.19] is made of +0.58 from spin–orbit coupling in second variation with smearing, −0.03 from removing the smearing and −0.02 from the dipolar fields between the atoms (without a sample's shape). Half the change in each element's spin–orbit energy is Cr −0.09, Rh +0.30, Ir +0.41. That splits what two elements cause together equally between them, and would add up to the first part if second order were exact.", "Orbital moments are means over a site's atoms, projected on orthogonalised (Löwdin) atomic orbitals, in second variation, and positive where parallel to the atom's spin.", "The dipolar part is summed over the spin density of the run without spin–orbit coupling. It leaves out each atom's field on itself, taking an atom to be all the points that lie nearest to it.", "In its projected form, r²SCAN sees the spin density only along the direction that is being tested, so a tilt of the spins away from that direction has no exchange field. Symmetry lets the spins cant when they lie along some of these directions. The projected form leaves out the energy of that canting, which can exceed the whole anisotropy, and reverse its sign.", "The finest k-mesh has 1,440 points. The directions' energies are summed on it by tetrahedra, which have no smearing but converge more slowly with the k-mesh. The density, the spin and orbital moments and the elements' shares have a Gaussian smearing of 0.1 eV. The PAW data and the cutoff, of 627 eV, are the defaults of the DFT code.", "The remaining notes are on the crystal's structure and ground state.", "In its magnetic order, a distortion shifts atoms by up to 0.02 Å, which is averaged out in the structure that is given."]}, "run_times": {"this_property": ["r²SCAN single point (16 atoms, 180 k-points, spin-polarised): 1.7 min on 8 vCPUs (Intel Xeon).", "NumPy and SciPy, dipolar sum over the spin density: 10 s on 8 vCPUs (Intel Xeon).", "r²SCAN single point with force-theorem magnetic anisotropy, continued from the converged state (16 atoms, 180 k-points, 1,440-point k-mesh for the non-self-consistent bands, spin-polarised): 28 min on 8 vCPUs (Intel Xeon).", "Together these used 4.0 vCPU-hours."]}}